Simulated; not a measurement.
{"film": "amorphous In–Ga–Zn oxide (In:Ga:Zn = 5:1:6)", "defect": "one added H", "series": "Added H atoms in amorphous In–Ga–Zn oxide (In:Ga:Zn = 5:1:6), from site to site", "method": "Plane-wave PAW DFT in our DFT code, at the one k-point (¼, ¼, ¼) and at the film's own fixed lattice. r²SCAN found the structures, with the middle of a smooth cutoff at 330 eV in the searches and then at 540 eV. HSE06, DD-PBE0 and HISS are single points at those structures, at 510 eV. DD-PBE0 has 1/ε∞ = 0.256 of exact exchange, by the film's calculated ε∞, and HISS is a double range-separated hybrid. An even number of electrons was relaxed without spin, and then tested for a lower magnetic state in r²SCAN, but in the hybrids only at saddles with a narrow gap. \"HSE06, relaxed\" is no single point, but has each structure converged again in HSE06. At each charge DFT relaxed starting structures about the site, and for a full shell that stayed there a learned potential proposed more. The lowest form at the site was taken, which needn't be the lowest in the cell. Where hops were searched, it then settled, step by step, into any lower minimum that it reaches with its electrons kept, either over less than 0.2 eV or, if that minimum is no hop away, by a way no higher than its lowest hop. Values are for the settled form unless they say otherwise. H was searched throughout one sphere, of radius 3.5 Å about an O, so its forms lie at different places. At +1 it's a hydroxyl. At −1 it was searched as H⁻ on metal, and separately as a hydroxyl beside two electrons that metals trap within 4.2 Å of the H, and a level takes the lower of those in each method unless it says otherwise. That second search mostly began by drawing two metals together as the O between them made way. It had no learned potential, hops or settling, so how fast its form arises is unknown, and charge 0 wasn't started from it. A formation energy has the Fermi level at the conduction edge, counts O from ½O₂ and H from ½H₂ at rest, and has Kumagai and Oba's correction for a charge's images. A level (q/q′) is the Fermi level at which those charges tie. Levels are counted from the same method's conduction edge in the perfect cell, with its atoms at rest, so a negative one is in the gap and a positive one in the band. That edge is at Γ, from a 2×2×2 mesh. Electrons that spread over more than a quarter of the atoms are the band's, and give no value. Atoms' shares and charges, lengths and harmonic wavenumbers are r²SCAN's. A free energy adds the ideal gas and three modes for each atom that comes or goes, and no other change in the film's vibrations or edges. To see whether the glass itself had relaxed, each full shell's form was undone, with any missing O put back in the best of up to 25 holes. A form one hop away wasn't, and may include such a gain. It's the end of one of the lowest few hops, and others may end lower. In, Ga and Zn count as bonded to O within 2.65, 2.35 and 2.5 Å, and to H within 2.45, 2.2 and 2.25. A bond to O is broken or made if it passes that by 0.15 Å on both sides. Coordinates are in Å from the O, the vacant site, the H or the middle of two H.", "film's_making": "The film is modelled by 7 cubic, periodic and stoichiometric cells of 162 atoms, with no surface and no hydrogen of their own. A learned potential cooled each from a melt, at 10 K/ps from 1,900 to 700 K, at no pressure. 1 more of this film's cells was dropped for beginning to crystallise. r²SCAN relaxed the cells to zero pressure, though a cube keeps a shear stress of about 1 GPa, and aged them: it put a vacancy (neutral, and +2) or a proton at each O, or a hydride beside each metal atom, relaxed, undid that and relaxed again, and kept any form that was over 0.04 eV lower with no O–O or metal–metal bond. A wider search can still find lower ones. A sputtered or ALD film isn't made so, and its structure may differ.", "known_errors": "At 34 sites r²SCAN's search was repeated with twice the effort and another seed. Of their 60 forms, 49 kept their energy within 0.05 eV. Seven came out lower, by up to 0.4 eV (about 30% of r²SCAN's gap), and four higher, by up to 0.75. Forms in five compositions were relaxed again in cells eight times as large, in r²SCAN at the lower cutoff and with no new search. Some bare vacancies then gave their electrons to the band, and fell by 0.4 to 1.5 eV (30% of r²SCAN's gap or more), so the small cell can hold forms that a film wouldn't. They were all three neutral ones whose filled level lay within 0.3 eV of the conduction edge, three of 13 from there to 0.7, and seven of nine at +1 within 0.6, but none of 13 deeper forms. With electrons kept at the defect, 39 levels moved by 0.05 eV (root mean square; 4% of that gap), and 81 formation energies by 0.06, but 20 others, in which more than five atoms move over 0.5 Å, by 0.18 (15%). At the same structures, 16 r²SCAN levels differed in VASP by 0.04 eV, and 40 formation energies by 0.07 (root mean squares; 3 and 5% of the gap). From each method's conduction edge, 29 levels lay on average 0.57 eV higher in r²SCAN than in the RPA with G₀W₀'s edge, and 0.40 higher in HSE06 (19 and 14% of G₀W₀'s gap). DD-PBE0's and HISS's differed from the RPA's by 2 and 5% of it (root mean squares), though their gaps are 17% wider. Those tests were made before the hydroxyl was searched at −1. With about twice the starts its energy stayed within 0.05 eV at 17 of 24 sites, fell at six, by up to 0.3 eV (about 25% of r²SCAN's gap), and rose at one, by 0.4. A site then also starts from the whole cell's other minima, which lowered about one in eight, by a median of 0.3 eV and up to 1.2. Others may be missed by as much. In cells eight times as large, 20 forms with two electrons trapped beside one H were relaxed again too. Five of the nine whose filled level lay over r²SCAN's conduction edge or within 0.3 eV of it gave them to the band, but none of 11 deeper ones. With their electrons kept, their levels moved by 0.05 eV (root mean square; 3% of r²SCAN's gap). With the hydroxyl, 13 r²SCAN levels differed in VASP by 0.02 eV (2% of the gap), and 11 lay on average 0.57 eV over the RPA's, HSE06's 0.36 over, DD-PBE0's 0.04 under and HISS's 0.06 over (19, 12, 1 and 2% of G₀W₀'s gap). The correction for images puts its whole charge at the H, which by a model of two point charges lowers its level by about 0.02 eV.", "lab_check": "We found no measured thermodynamic level or formation energy of this defect in an amorphous film, so those and their trends with composition are unchecked. r²SCAN and HSE06 make H a shallow donor in crystalline ZnO, In₂O₃ and β-Ga₂O₃, as H or muonium is observed to be, while DD-PBE0 and HISS put its (+1/−1) level 0.3 eV under β-Ga₂O₃'s conduction edge. In dense amorphous InGaZnO₄ each method makes the lowest H⁺ stabler than the lowest H⁻ up to the conduction edge, in all eight cells, and in HSE06 no neutral atom was stable at any of 58 sites, as measured carriers and muons imply. A hydroxyl beside two trapped electrons, which was searched after that check, is stabler than the cell's lowest H⁺ at the edge in one of them in DD-PBE0 and HISS, and in none in r²SCAN or HSE06. With no bar set, H⁻'s filled level there (at the 50 or so sites where it stood out from the valence band) was on average 27% shallower in HSE06 than a measured state that grows with H but may be OH's, and 3 to 6% deeper in HISS and DD-PBE0. Five of hydrogen's harmonic wavenumbers in crystalline ZnO and In₂O₃ were 5.3% from measured ones in r²SCAN (root mean square, with the stretches' anharmonicity taken out), which just misses our bar of 5%. HSE06's gap of amorphous InGaZnO₄ is 21% under measured ones, and DD-PBE0's and HISS's are 8 to 9% over.", "cell": {"atoms": "In30 Ga6 Zn36 O90", "side_Å": 12.76, "film's_density_g/cm³": 6.14}, "site": "cell 2, site 109, an O that was chosen at random, apart from its cell's others", "cell's_gap_eV": {"r²SCAN": 1.1, "HSE06": 2.17, "DD-PBE0": 2.92, "HISS": 3.07, "HSE06, relaxed": 2.24}, "calculated_static_permittivity_in_the_correction": 13.6, "charges": [{"charge": "+1", "starting_structures": "54, of which 5 went to another place or bonding", "hydrogen_is": "a hydroxyl", "hydrogen": [{"nearest_O_Å": 0.972, "next_O_Å": 2.39, "between_those_O_Å": 3.13, "nearest_O's_metals": "Zn at 2.12 Å (4 O), Zn at 2.18 Å (4 O), In at 2.22 Å (5 O)", "Bader_charge_e": 0.58}], "from_the_chosen_site_Å": 2.98, "film's_change": {"furthest_move": "Zn by 1.15 Å", "move_over_0.5_Å": "1 Zn, 2 In and 2 O", "bonds_broken": "1 In–O and 2 Zn–O", "bonds_made": "2 In–O and 1 Zn–O"}, "atoms_within_3.5_Å_xyz": "H 0.00 0.00 0.00; O 0.88 -0.35 0.24; O -1.92 -0.99 -1.01; Zn 1.28 -1.47 -1.51; Zn 2.08 1.37 0.86; In 0.62 -1.54 2.10; O -1.33 -2.15 1.41; O 1.82 2.09 -1.00; In -2.80 -0.62 0.89; O 0.62 -0.45 -2.95; O -0.22 0.05 3.10; Zn 0.93 1.46 -2.80; In -1.27 -2.98 -0.59; Zn -1.35 -0.70 -2.93; O -3.05 1.45 0.20; O -0.28 3.46 0.33", "H's_wavenumbers_cm⁻¹": [3653, 830, 760], "formation_energy_eV": {"r²SCAN": -1.14, "HSE06": -0.98, "DD-PBE0": -0.67, "HISS": -0.77, "HSE06, relaxed": -0.94}, "of_which_the_images'_correction_in_r²SCAN_eV": 0.06}, {"charge": "0", "searched_without": "any start from the hydroxyl beside trapped electrons, which with one electron may be a form too, and the lowest", "starting_structures": "2, of which 1 gave electrons to the conduction band", "hydrogen_is": "H on metal", "hydrogen": [{"nearest_O_Å": 2.381, "its_metals": "Zn at 1.67 Å (3 O), Zn at 1.73 Å (4 O)", "Bader_charge_e": -0.2}], "from_the_chosen_site_Å": 2.83, "film's_change": {"furthest_move": "O by 1.42 Å", "move_over_0.5_Å": "7 O, 3 Zn and 2 In", "bonds_broken": "2 In–O and 3 Zn–O", "bonds_made": "3 In–O and 2 Zn–O"}, "formation_energy_eV": {"r²SCAN": 1.72, "HSE06": 2.19, "DD-PBE0": 2.2, "HISS": 2.3}}, {"charge": "−1", "searched_as": "H⁻ on metal", "starting_structures": "45, of which 7 went to another place or bonding and 10 gave electrons to the conduction band", "hydrogen_is": "H on metal", "hydrogen": [{"nearest_O_Å": 2.401, "its_metals": "Zn at 1.60 Å (3 O), Zn at 1.71 Å (4 O)", "Bader_charge_e": -0.4}], "from_the_chosen_site_Å": 2.84, "film's_change": {"furthest_move": "O by 1.41 Å", "move_over_0.5_Å": "3 O and 2 Zn", "bonds_broken": "4 Zn–O", "bonds_made": "1 In–O and 2 Zn–O"}, "atoms_within_3.5_Å_xyz": "H 0.00 0.00 0.00; Zn 1.44 0.63 -0.29; Zn -0.39 0.64 1.54; O -1.42 -1.16 1.55; In -0.19 -2.64 0.64; O 1.78 1.71 1.34; O 1.13 1.08 -2.33; O -0.38 -2.49 -1.38; O -0.95 2.56 -1.05; O 1.80 -2.09 1.00; O -1.56 2.20 1.59; O 3.15 -0.15 -0.89; O 0.37 0.34 3.38; In -3.14 -1.42 -0.14", "H's_wavenumbers_cm⁻¹": [1665, 1163, 547], "highest_filled_Kohn–Sham_level_with_over_8%_on_H,_where_near_or_over_the_valence_edge_eV": {"r²SCAN": -0.73, "HSE06": -1.69, "DD-PBE0": -2.43, "HISS": -2.48, "HSE06, relaxed": -1.84}, "formation_energy_eV": {"r²SCAN": 1.2, "HSE06": 1.05, "DD-PBE0": 0.72, "HISS": 0.6, "HSE06, relaxed": 1.01}, "of_which_the_images'_correction_in_r²SCAN_eV": 0.15, "to_add_for_a_free_energy_eV": {"for its H, against 0.05 bar of H₂": {"100 °C": 0.32}}}, {"charge": "−1", "searched_as": "a hydroxyl beside two trapped electrons", "starting_structures": "96, of which 66 gave electrons to the conduction band and 4 trapped their charge elsewhere in the film, but the structure given came from a search of the whole cell, whose runs are in that one's record", "hydrogen_is": "a hydroxyl", "hydrogen": [{"nearest_O_Å": 0.976, "next_O_Å": 2.04, "between_those_O_Å": 2.95, "nearest_O's_metals": "Zn at 1.94 Å (4 O), In at 2.14 Å (5 O)", "Bader_charge_e": 0.59}], "trapped_electrons": {"of_the_highest_filled_level": "Zn with 3 O has 15% (and gains 0.43 e), Zn with 3 O has 13% (and gains 0.37 e), Zn with 3 O has 13% (and gains 0.35 e)", "closest_of_those_metals": "Zn–Zn at 2.36 Å, against 2.71 in the perfect film"}, "from_the_chosen_site_Å": 3.49, "film's_change": {"furthest_move": "O by 2.16 Å", "move_over_0.5_Å": "8 O, 5 Zn and 3 In", "bonds_broken": "2 In–O and 9 Zn–O", "bonds_made": "6 In–O and 4 Zn–O"}, "atoms_within_3.5_Å_xyz": "H 0.00 0.00 0.00; O -0.31 0.26 0.89; O 0.44 -1.37 -1.45; Zn -1.57 -1.19 1.11; O 0.37 1.91 -1.37; In -0.06 2.38 0.83; Ga 2.13 -1.64 -0.76; O 2.88 -0.11 -0.18; In 0.39 0.13 -3.01; O -2.73 -1.39 -0.39; Zn 2.66 0.36 1.71; O 2.04 2.21 1.12; In 2.49 1.77 -1.07; O -0.98 -3.21 0.53", "H's_wavenumbers_cm⁻¹": [3535, 1061, 658], "trapped_electrons'_Kohn–Sham_level_eV": {"r²SCAN": -0.05, "HSE06": -0.64, "DD-PBE0": -1.34, "HISS": -1.16, "HSE06, relaxed": -0.67}, "formation_energy_eV": {"r²SCAN": 0.02, "HSE06": 0.13, "DD-PBE0": -0.19, "HISS": -0.04, "HSE06, relaxed": 0.1}, "of_which_the_images'_correction_in_r²SCAN_eV": 0.12}], "level_(+1/−1)_from_the_conduction_edge_eV": {"r²SCAN": 0.58, "HSE06": 0.56, "DD-PBE0": 0.24, "HISS": 0.37, "HSE06, relaxed": 0.52}, "that_level_with_each_form_at_−1_eV": {"searched as H⁻ on metal": {"r²SCAN": 1.17, "HSE06": 1.02, "DD-PBE0": 0.69, "HISS": 0.69, "HSE06, relaxed": 0.97}, "searched as a hydroxyl beside two trapped electrons": {"r²SCAN": 0.58, "HSE06": 0.56, "DD-PBE0": 0.24, "HISS": 0.37, "HSE06, relaxed": 0.52}}, "stable_charge_at_the_conduction_edge,_before_any_hop": {"r²SCAN": "+1", "HSE06": "+1", "DD-PBE0": "+1", "HISS": "+1", "HSE06, relaxed": "+1"}, "those_methods_agree_on_it": true, "notes": ["At charge 0, in relaxed HSE06, the electrons lie in the conduction band, so there is no value.", "At charge 0, the program warns of gap_may_close in relaxed HSE06.", "At charge 0, relaxing in HSE06 led to another structure, with a move of 2.3 Å, so that has no value.", "In the first form at −1, the film doesn't go back once the defect is undone, but in r²SCAN stays 0.15 eV over where it began.", "In the second form at −1, in r²SCAN, the highest filled level lies over the conduction edge or within 0.3 eV of it, so in a larger cell the band may take its electrons.", "In the second form at −1, the film doesn't go back once the defect is undone, but in r²SCAN stays 0.49 eV over where it began."], "note_on_the_runs": "A run of rough relaxations has up to four, with the time of all and the steps of the longest.", "run_times": ["rough r²SCAN relaxations of a search, in our DFT code, 32 runs (162 to 163 atoms): 50 to 625 s each on 8 vCPUs (AMD EPYC).", "relaxations with a learned potential, and not DFT, 2 runs (163 atoms): 6 s each on one shared H100.", "r²SCAN relaxation and single point, in our DFT code, 8 runs (162 to 163 atoms): 148 to 391 s each on 8 vCPUs (AMD EPYC).", "single points in HSE06, DD-PBE0, HISS, with the search for lower states, in our DFT code, 4 runs (162 to 163 atoms): 37 to 199 s each on one H200.", "HSE06 relaxation and single point, in our DFT code, 4 runs (162 to 163 atoms): 20 to 69 s each on one H200.", "r²SCAN force constants by finite differences, in our DFT code, 3 runs (163 atoms): 313 to 526 s each on 8 vCPUs (AMD EPYC, Intel Xeon).", "the molecule H₂ in each method, in our DFT code (2 atoms): 73 s on one H200.", "rough r²SCAN relaxations of a search, in our DFT code, 26 runs (162 to 163 atoms): 142 to 2,959 s each on 4 vCPUs (AMD EPYC, Intel Xeon).", "single points in HSE06, DD-PBE0, HISS, with the search for lower states, in our DFT code (163 atoms): 2,357 s on 16 vCPUs (Intel Xeon).", "HSE06 relaxation and single point, in our DFT code (163 atoms): 874 s on 16 vCPUs (Intel Xeon).", "single points in r²SCAN, HSE06, DD-PBE0, HISS, with the search for lower states, in our DFT code (162 atoms): 124 s on one H200.", "single points in HSE06, with the search for lower states, in our DFT code (162 atoms): 35 s on one H200."]}